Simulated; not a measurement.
{"formula": "ZnIn2SnP4", "space_group": "I-42m", "property": "point defect", "of": {"defect": "Al on Zn's site"}, "method": {"name": "HSE06 supercell at one k-point, with the atoms held where r²SCAN left them after a search in PBEsol, and corrected for its size", "program": "VASP 6.6.1, with our DFT code for the band gap and the permittivities, and pydefect 0.10.1 for the correction", "known_error": "Twenty donors' levels were 0.13 eV from measured ones on average, but the eight deeper than 0.1 eV were 0.3 off and the worst 1.2."}, "notes": ["Charges from +1 to −1 were calculated, in a supercell of 48 atoms whose images lie 10.8 Å apart. There, at one mean-value k-point, away from Γ, VASP relaxed nine defect structures with PBEsol, and then, with r²SCAN, the best at each charge that the defect held. A relaxation stops, often at its first step in the second functional, once it is predicted to gain under 4 meV more in the first or 8 meV in the second, and that gain is counted. One that runs out of steps may have up to 50 meV left. The size correction (after Kumagai and Oba) uses a static permittivity of 12.8.", "Only the nearest neighbours are listed, so longer bonds may be left out.", "A shallow level's depth isn't the hybrid's own, since the model takes its mass and permittivity from the study in r²SCAN."], "caution": "Some of these results are doubtful; see the notes after them.", "values": {"host_band_gap_eV": 1.46, "stable_charges": [1, 0], "transition_levels": [{"charges": "+1/0", "above_valence_band_eV": 1.46, "below_conduction_band_eV": 0.0, "kind": "shallow donor"}]}, "structure": {"cell": {"a": 5.775, "c": 11.587}, "sites": [["Zn", "2a", 0, 0, 0], ["In", "4d", 0, 0.5, 0.25], ["Sn", "2b", 0, 0, 0.5], ["P", "8i", 0.2401, 0.2401, 0.1189]], "relaxed_in": "r²SCAN", "starting_structure": "a calculated one, made by putting other elements into a structure from the Materials Project or the Crystallography Open Database and relaxing it with the learned potential PET-OMat"}, "ground_state": {"method": "r²SCAN", "program": "our DFT code", "energy_above_hull_meV_per_atom": 8, "magnetic_order": "none"}, "notes_on_the_results": {"notes": ["VASP then ran HSE06 on two of the defect's structures and on the perfect cell, with the atoms held. Those are the states that were stable in r²SCAN or might become so, and the hybrid hasn't tested any other charge. The valence-band top is the perfect cell's highest level, moved by r²SCAN's step from its k-point to the true top, and the gap of 1.5 eV is HSE06's by our DFT code. These values leave out spin–orbit coupling, which narrows the ground state's gap by 0.03 eV.", "As the Fermi level rises through the gap, the defect's charge goes from +1 to 0. (+1/0) is shallow: no deeper state of its electron was found, and a hydrogen-like model with a calculated band mass of 0.11 free-electron masses binds it by under 0.01 eV. No negative state was found to be stable in the gap.", "Counting from the valence-band top, the study from r²SCAN's energies, in the same gap, has (+1/0) shallow, under 0.01 eV from the conduction-band bottom by a hydrogen-like model.", "At a charge of +1, it has 4 P at 2.40 Å, where Zn had 4 P at 2.40 Å.", "At a charge of −1 the extra electrons spread widely from each of the search's usual starting structures that settled in PBEsol, whose conduction band lies too low. So three distorted starting structures were relaxed again at a k-point where that band lies 0.31 eV higher. None gave a settled structure with those electrons localised in the gap. A DX centre isn't ruled out.", "The remaining notes are on the crystal's structure and ground state.", "At its size, the gap in r²SCAN is typically 20 to 40% too narrow, by our tests, and can be under half the real one."]}, "run_times": {"this_property": ["Our DFT code, r²SCAN single point (8 atoms, 75 k-points): 7 s on 4 vCPUs (AMD EPYC).", "Our DFT code, HSE06 single point with band energies (8 atoms, 75 k-points, bands at 3 k-points): 55 s on 16 vCPUs (AMD EPYC).", "Our DFT code, r²SCAN single point with band energies (8 atoms, 5×5×5 k-mesh, bands at 4 k-points): 8 s on 4 vCPUs (AMD EPYC).", "Our DFT code, r²SCAN DFPT Γ-point phonons, permittivity and Born charges with their ground state (8 atoms, 147 k-points, 8×8×8 k-mesh for the density and further k-points of its own for the field's response): 92 s on 16 vCPUs (AMD EPYC).", "pydefect, finite-size charge corrections, 13 runs: 2 to 3 s each on 4 vCPUs (AMD EPYC), summing to 38 s.", "Its runs, timed or not, include those on the perfect crystal, and the semilocal search for the defect's structures."]}}